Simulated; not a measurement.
{"formula": "KAlP2S7", "space_group": "C2", "property": "refractive index and optical absorption", "method": {"name": "r²SCAN by independent particles, moved to HSE06's gap, without excitons, local fields, phonons or spin–orbit coupling", "program": "our DFT code", "known_error": "In our tests on 54 crystals with direct gaps over 1.2 eV, it missed the refractive index measured below the gap by 3% on average, while Abbe numbers were about a quarter too high, and absorption near the edge was often only half the measured."}, "notes": ["Local fields, which are strong in a molecule or a molecular ion, would lower the index most along its bonds, and can halve the birefringence.", "The onsets share the error of HSE06's gap. In our tests on 150 semiconductors to which it gave 1 to 4 eV, HSE06 missed the measured gap by 0.3 eV on average, and was up to about 1 eV too narrow in ionic ones.", "The remaining notes are on the crystal's structure and ground state.", "The gap in r²SCAN is typically 20 to 30% too narrow, by our tests."], "values": {"refractive_index_at_long_wavelengths": 2.17, "electronic_permittivity": 4.72, "refractive_index_at_589_nm": 2.26, "refractive_index_at_589_nm_by_polarisation": {"nearly perpendicular to the ab plane": 2.16, "along b": 2.28, "at 4° from a": 2.34}, "birefringence_at_long_wavelengths": 0.144, "birefringence_at_589_nm": 0.178, "abbe_number": 18, "onset_of_direct_absorption_at_1_per_μm_eV": 3.78, "onset_above_band_gap_eV": 0.1, "onset_of_direct_absorption_at_10_per_μm_eV": 4.01, "direct_absorption_at_589_nm_per_μm": 0, "efficiency_of_an_ideal_solar_cell_0.5_μm_thick_by_direct_absorption_percent": 0.4}, "structure": {"cell": {"a": 8.559, "b": 9.685, "c": 6.43, "beta": 97.01}, "sites": [["K", "2a", 0, 0, 0], ["Al", "2b", 0, 0.602, 0.5], ["P", "4c", 0.2029, 0.2561, 0.5758], ["S", "2b", 0, 0.1276, 0.5], ["S", "4c", 0.147, 0.4299, 0.7236], ["S", "4c", 0.1631, 0.6298, 0.2235], ["S", "4c", 0.1805, 0.7733, 0.6773]], "relaxed_in": "r²SCAN", "starting_structure": "a calculated one from the Open Quantum Materials Database"}, "ground_state": {"method": "r²SCAN", "program": "our DFT code", "energy_above_hull_meV_per_atom": 0, "magnetic_order": "none"}, "repeats": [{"of": "an absorption spectrum", "report": ["Optical spectrum by independent particles, in VASP with r²SCAN, on the structure that r²SCAN relaxed in our DFT code, without excitons, local fields, phonons or spin–orbit coupling. It takes from our DFT code what the highest bands add to ε₁. VASP's own direct gap at our DFT code's k-point is 2.95 eV, against 2.96 in our DFT code. VASP's spectrum is moved to the first run's gaps in HSE06, which weren't repeated here.", "It gives: Kane energy of the transition across the least direct gap, 0.14 eV; photon energy at which absorption reaches 1 per μm, 3.82 eV; height of the onset of absorption above the band gap, 0.14 eV; absorption coefficient at 589 nm, 0.00 per μm; spread of the onset of absorption between polarisations, 0.12 eV; refractive index at 589 nm, 2.26; birefringence at 589 nm, 0.177; electronic permittivity by independent particles, 4.74; Abbe number, 18.4; long-wave birefringence by independent particles, 0.142; limiting solar efficiency of a film 500 nm thick, 0.3%."]}], "notes_on_the_results": {"notes": ["Every transition is moved up by 0.74 eV, which makes the least direct gap 3.70 eV, as in HSE06. That is also its band gap, to within 0.02 eV.", "The transition across r²SCAN's least direct gap, at Γ, is weak: its Kane energy 2|p|²/m is 0.14 eV, as a mean over polarisations. The first transition at that point whose mean Kane energy is 1 eV or more lies 0.11 eV higher.", "Some polarisation reaches 1 per μm at 3.72 eV, and at 3.90 eV all of them do, a spread of 0.17 eV. The first polarisation lies at 27° from a and the last at 14° from c, 84° apart.", "Up to 11 eV, the mean ε₂, smoothed by 0.1 eV, has peaks of 5.9 at 6.4 eV and 7.9 at 9.1 eV."]}, "run_times": {"this_property": ["Our DFT code, HSE06 single point with band energies (11 atoms, 36 k-points, bands at 6 k-points): 18 s on 16 vCPUs (Intel Xeon).", "Our DFT code, r²SCAN single point with independent-particle optics (11 atoms, 75 k-points, 81 bands, k·p interpolation between the k-points): 72 s on 4 vCPUs (Intel Xeon).", "Our DFT code, r²SCAN single point with independent-particle optics (11 atoms, 75 k-points, 1 k-point for the optics, 23 empty bands): 24 s on 4 vCPUs (Intel Xeon).", "Together these used 11 vCPU-minutes."]}}